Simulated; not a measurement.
{"material": "amorphous Al₆₉Zr₁₄Si₁₁Ta₆ oxide", "family": "amorphous high-κ oxides", "design": {"base": "Al", "second": "Zr", "second_percent": 14, "third": "Ta", "third_percent": 6, "fourth": "Si", "fourth_percent": 11, "nitrogen": 0}, "nominal_atomic_percent": {"Al": 25.7, "O": 62.76, "Si": 4.1, "Ta": 2.23, "Zr": 5.21}, "method": "One cell of this glass, which learned potentials quenched from the melt and DFT then relaxed. One cell's values scatter about the glass's. Springs kept the hot anions from pairing. So fast a quench leaves more disorder than a real glass has, and the composition may really crystallise or unmix. VASP then calculated the cells in r²SCAN+rVV10 at one k-point, without spin. A cell counts as relaxed if no force is over 0.15 eV/Å. A learned potential proposes how the ions follow a strain or a field, and directions in which it slides are pinned. That can leave one cell's modulus a fifth too high. The moduli are Voigt's averages, an upper bound. Neighbours are counted within 1.32 times the cation's usual distance to its three nearest anions, and their means are over the cations. The mean bond length averages each kind of bond's median. The formation energy is from the elements' crystals and molecules, whose runs had their own cutoff and k-meshes, with no correction. The electrons' responses are plain r²SCAN's. The spectrum is of independent electrons on a finer mesh, with the empty bands raised by HSE06's shift. Tauc's line is fitted where α is 30,000 to 200,000 per cm, and no gap is given where it ends well below the cells' lowest transitions. The index is at 633 nm, from ε∞ in a finite field, with that spectrum's dispersion.", "check_against_measurements": {"summary": "Against measurements on dense films and bulk glasses of oxides and oxynitrides, this method's mean error, and its root-mean-square error in a change, were: density 1% low and 5% (45 cases); Young's modulus 18% low and 21% (29 cases); index 1% high and 3% (34 cases); dielectric constant κ 3% low and 37% (76 cases); Tauc gap 13% low and 23% (31 cases, and 1 with no value). Over amorphous materials of all sorts, they were 1% high and 2% for 50 bond lengths, and 1% high and 13% for 53 coordination numbers. No formation energy or thermal conductivity was compared.", "properties": {"density": {"bar": "met", "least_change_taken_as_resolved": "12%"}, "Young's modulus": {"bar": "missed, with an error in a change of 21% (23% among films), against a bar of 11% and 64% for predicting no change", "least_change_taken_as_resolved": "26%"}, "refractive index": {"bar": "missed, with an error in a change of 4.1% among films, against a bar of 3.5% and 19% for predicting no change", "least_change_taken_as_resolved": "7%"}, "dielectric constant κ": {"bar": "missed, with an error in a change of 37% (45% among films), against a bar of 15% and 90% for predicting no change", "least_change_taken_as_resolved": "57%"}, "Tauc gap": {"bar": "missed, with an error in a change of 23%, against a bar of 9% and 39% for predicting no change", "least_change_taken_as_resolved": "26%"}, "mean bond length": {"bar": "missed, with an error in a change of 2.7% among films, against a bar of 2% and 22% for predicting no change", "least_change_taken_as_resolved": "4%"}, "mean coordination number": {"bar": "missed, with an error in a change of 13% (15% among films), against a bar of 10% and 69% for predicting no change", "least_change_taken_as_resolved": "17%"}}}, "atoms_in_the_cell": {"Al": 26, "O": 64, "Si": 5, "Ta": 2, "Zr": 5}, "density_g_per_cm3": 3.668, "youngs_modulus_gpa": 127.589, "mean_coordination": 4.737, "mean_bond_length_angstrom": 1.847, "formation_energy_ev_per_atom": -3.207, "bulk_modulus_gpa": 96.072, "shear_modulus_gpa": 49.892, "failures": [], "structure_from_the_learned_potential": {"cubic_cell_side_angstrom": 10.686, "positions_angstrom": {"Al": [[9.702, 5.536, 0.529], [0.573, 0.234, 1.182], [2.358, 8.618, 6.482], [8.288, 9.959, 0.692], [4.19, 7.619, 10.395], [3.864, 6.256, 2.129], [10.02, 8.413, 2.482], [0.856, 10.66, 4.734], [7.256, 1.844, 2.805], [1.719, 2.428, 5.974], [2.032, 4.13, 1.526], [6.915, 0.849, 6.473], [7.213, 3.88, 0.005], [5.909, 6.008, 7.081], [1.159, 7.035, 1.086], [8.772, 2.733, 7.744], [5.23, 8.824, 7.339], [2.599, 8.66, 3.373], [1.622, 9.151, 9.447], [3.835, 0.735, 7.575], [8.488, 5.259, 8.582], [5.166, 10.353, 2.584], [2.538, 1.047, 2.995], [0.091, 7.23, 8.639], [7.002, 6.907, 1.204], [1.384, 4.637, 4.048]], "O": [[5.55, 3.951, 9.865], [9.94, 9.743, 1.245], [3.695, 9.656, 7.106], [6.148, 9.193, 3.633], [8.353, 10.327, 9.68], [2.52, 3.768, 8.316], [0.857, 0.283, 2.961], [5.393, 8.143, 8.994], [9.232, 3.892, 0.97], [5.011, 5.27, 3.232], [3.857, 4.69, 1.057], [5.44, 1.348, 2.96], [2.126, 1.271, 4.757], [3.258, 9.205, 10.007], [8.967, 9.039, 3.738], [3.425, 6.245, 9.522], [7.27, 6.864, 2.926], [10.385, 2.131, 8.436], [5.002, 10.339, 0.817], [0.311, 5.526, 5.095], [8.361, 1.015, 7.501], [2.908, 7.355, 1.075], [8.738, 4.395, 4.677], [2.44, 4.053, 5.5], [2.229, 1.471, 7.367], [6.45, 5.264, 5.56], [9.431, 8.435, 8.161], [4.479, 5.123, 7.571], [8.057, 3.625, 9.132], [6.75, 9.704, 7.365], [7.669, 5.588, 0.273], [9.008, 2.054, 2.816], [3.48, 10.191, 3.1], [5.254, 1.221, 6.811], [9.344, 4.504, 7.194], [6.647, 2.883, 1.347], [6.602, 3.199, 3.899], [7.429, 2.86, 6.388], [5.573, 7.525, 6.21], [0.882, 5.308, 0.684], [9.878, 6.947, 1.573], [2.34, 5.413, 2.864], [0.596, 3.57, 2.742], [7.278, 6.405, 8.106], [3.952, 7.548, 3.493], [10.586, 10.683, 6.168], [2.381, 3.226, 10.651], [5.272, 6.998, 0.991], [3.049, 2.688, 2.535], [2.392, 0.432, 0.938], [1.799, 9.148, 4.923], [1.059, 5.992, 7.782], [0.108, 1.871, 0.783], [2.967, 7.003, 6.219], [3.661, 0.955, 9.387], [1.09, 8.207, 2.559], [0.784, 7.859, 10.196], [7.555, 8.38, 0.373], [7.487, 0.442, 4.774], [0.081, 2.996, 5.733], [9.708, 6.064, 9.482], [0.774, 10.682, 9.61], [1.246, 8.656, 7.825], [7.522, 0.004, 2.174]], "Si": [[9.988, 4.42, 5.69], [10.032, 2.841, 1.894], [7.634, 9.925, 3.711], [3.671, 10.655, 0.008], [7.275, 3.906, 5.162]], "Ta": [[3.792, 4.443, 9.728], [2.602, 5.354, 6.998]], "Zr": [[5.802, 6.954, 4.16], [1.472, 2.053, 9.303], [7.521, 8.552, 8.939], [9.92, 10.566, 7.997], [4.972, 3.382, 2.496]]}}, "structure_relaxed_by_dft": {"cubic_cell_side_angstrom": 10.671, "positions_angstrom": {"Al": [[9.686, 5.524, 0.531], [0.569, 0.225, 1.166], [2.35, 8.608, 6.472], [8.269, 9.951, 0.689], [4.177, 7.608, 10.384], [3.864, 6.249, 2.124], [10.002, 8.394, 2.482], [0.842, 10.642, 4.719], [7.246, 1.835, 2.814], [1.712, 2.414, 5.961], [2.038, 4.122, 1.515], [6.907, 0.86, 6.46], [7.221, 3.863, 0.016], [5.888, 6.005, 7.069], [1.154, 7.021, 1.088], [8.764, 2.735, 7.731], [5.226, 8.823, 7.327], [2.595, 8.64, 3.368], [1.618, 9.137, 9.437], [3.825, 0.738, 7.557], [8.468, 5.255, 8.574], [5.157, 10.335, 2.585], [2.536, 1.04, 2.977], [0.088, 7.222, 8.628], [6.993, 6.896, 1.209], [1.392, 4.624, 4.036]], "O": [[5.561, 3.93, 9.858], [9.917, 9.724, 1.243], [3.686, 9.644, 7.097], [6.139, 9.185, 3.633], [8.338, 10.313, 9.662], [2.509, 3.758, 8.29], [0.852, 0.28, 2.946], [5.376, 8.137, 8.984], [9.209, 3.882, 0.973], [5.02, 5.264, 3.218], [3.859, 4.686, 1.048], [5.424, 1.345, 2.961], [2.119, 1.263, 4.741], [3.255, 9.194, 9.993], [8.964, 9.033, 3.742], [3.42, 6.233, 9.508], [7.276, 6.859, 2.927], [10.368, 2.135, 8.424], [5.01, 10.333, 0.814], [0.336, 5.523, 5.098], [8.346, 1.021, 7.492], [2.902, 7.347, 1.074], [8.733, 4.416, 4.661], [2.443, 4.027, 5.474], [2.214, 1.457, 7.356], [6.438, 5.261, 5.556], [9.417, 8.424, 8.154], [4.464, 5.109, 7.554], [8.054, 3.619, 9.123], [6.756, 9.69, 7.355], [7.657, 5.58, 0.275], [8.994, 2.047, 2.83], [3.473, 10.166, 3.084], [5.246, 1.219, 6.792], [9.32, 4.518, 7.182], [6.646, 2.862, 1.347], [6.595, 3.198, 3.891], [7.429, 2.866, 6.375], [5.56, 7.523, 6.202], [0.883, 5.293, 0.679], [9.868, 6.929, 1.57], [2.347, 5.403, 2.854], [0.594, 3.566, 2.74], [7.252, 6.395, 8.101], [3.945, 7.53, 3.494], [10.567, 10.667, 6.157], [2.385, 3.223, 10.627], [5.265, 6.993, 0.994], [3.038, 2.681, 2.519], [2.393, 0.435, 0.936], [1.797, 9.137, 4.912], [1.042, 5.977, 7.776], [0.103, 1.866, 0.782], [2.96, 6.992, 6.214], [3.662, 0.96, 9.367], [1.086, 8.194, 2.556], [0.786, 7.844, 10.185], [7.543, 8.37, 0.383], [7.475, 0.46, 4.765], [0.075, 2.991, 5.739], [9.687, 6.059, 9.475], [0.766, 10.663, 9.615], [1.244, 8.641, 7.818], [7.507, 0.007, 2.173]], "Si": [[9.978, 4.424, 5.684], [10.016, 2.832, 1.899], [7.628, 9.917, 3.713], [3.675, 10.644, 0.003], [7.271, 3.913, 5.148]], "Ta": [[3.804, 4.427, 9.701], [2.578, 5.338, 6.979]], "Zr": [[5.799, 6.943, 4.157], [1.469, 2.053, 9.289], [7.505, 8.528, 8.935], [9.895, 10.552, 7.991], [4.966, 3.371, 2.489]]}}, "run_times": ["melt and quench on the learned potential PET-MAD-S 1.6 (with VASP's single points, to correct its pressure), 6 runs (99 to 102 atoms): 5,661 to 11,420 s each on 4 vCPUs (AMD EPYC, Intel Xeon).", "r²SCAN+rVV10 relaxation in VASP, 6 runs (99 to 102 atoms): 194 to 878 s each on 16 vCPUs (AMD EPYC, Intel Xeon).", "r²SCAN response to a field in VASP, 4 runs (99 to 102 atoms): 740 to 1,770 s each on 16 vCPUs (AMD EPYC, Intel Xeon).", "r²SCAN+rVV10 force constants in VASP, 4 runs (99 to 102 atoms): 330 to 598 s each on 16 vCPUs (AMD EPYC, Intel Xeon).", "r²SCAN+rVV10 elastic constants in VASP, 6 runs (99 to 102 atoms): 740 to 987 s each on 16 vCPUs (AMD EPYC, Intel Xeon).", "HSE06 levels in VASP, 4 runs (99 to 102 atoms): 170 to 250 s each on 16 vCPUs (AMD EPYC, Intel Xeon).", "r²SCAN optical spectrum in VASP, 4 runs (99 to 102 atoms): 388 to 690 s each on 16 vCPUs (AMD EPYC, Intel Xeon)."]}